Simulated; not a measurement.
{"formula": "Er3CuSnS7", "space_group": "P6_3", "property": "point defect", "of": {"defect": "Al on Sn's site"}, "method": {"name": "r²SCAN supercell at one k-point, searched from several starting structures in PBEsol, corrected for its size, and set against HSE06's band edges", "program": "VASP 6.6.1, with our DFT code for the band edges and the permittivity, and pydefect 0.10.1 for the correction", "known_error": "Twenty-four acceptors' levels were 0.26 eV from measured ones on average, and mostly too deep, and localised holes were up to 0.8 eV too deep; formation energies were 0.5 eV off for Schottky and Frenkel pairs, nearly all in halides, and a like calculation of neutral oxygen vacancies was 0.8 eV off."}, "notes": ["Charges from +1 to −1 were calculated, in a supercell of 48 atoms whose images lie 9.6 Å apart. There, at one mean-value k-point, away from Γ, VASP relaxed nine defect structures with PBEsol, and then, with r²SCAN, the best at each charge that the defect held. A relaxation stops, often at its first step in the second functional, once it is predicted to gain under 4 meV more in the first or 8 meV in the second, and that gain is counted. One that runs out of steps may have up to 50 meV left. The size correction (after Kumagai and Oba) uses a static permittivity of 14.8 to 16.1 by axis.", "The remaining notes are on the crystal's structure and ground state.", "Er is calculated as trivalent, with its 4f electrons held in the core, so their moment and levels are left out. Its PAW file is pslibrary's, regenerated with an added f projector that was set by agreement with VASP.", "r²SCAN puts Cu's and Ag's filled d levels too high, so such a compound's gap is typically 0.6 to 1.1 eV too narrow, and can close.", "The ground state's values with spin–orbit coupling are our DFT code's without it, plus the changes that VASP finds in r²SCAN, since our DFT code can't add it with our PAW files that hold 4f electrons in the core."], "caution": "Some of these results are doubtful; see the notes after them.", "values": {"host_band_gap_eV": 2.48, "stable_charges": [0, -1], "further_charges_may_be_stable": true, "transition_levels": [{"charges": "0/-1", "above_valence_band_eV": 0.46, "below_conduction_band_eV": 2.02, "kind": "hole localised at the defect"}], "formation_energy_with_fermi_level_at_valence_band_top_eV": {"0": 0.87, "-1": 1.32}, "formation_energy_with_fermi_level_in_mid_gap_eV": 0.08, "growth_for_these_energies": {"favours_the_defect": "most", "chemical_potentials_from_elements_at_0_K_eV": {"Al": -2.58, "Sn": -0.48}, "in_equilibrium_with": ["the phases into which the crystal would decompose, in its place", "solid SnS₂ from the Materials Project", "solid Sn₂S₃ from the Materials Project", "solid Cu₃SnS₄ from Alexandria", "solid CuAlSnS₄ from the Materials Project"]}, "unpaired_electrons": {"0": 1, "-1": 0}}, "structure": {"cell": {"a": 9.634, "c": 6.234}, "sites": [["Er", "6c", 0.1553, 0.3604, 0], ["Cu", "2a", 0, 0, 0.1217], ["Sn", "2b", "1/3", "2/3", 0.4358], ["S", "2b", "1/3", "2/3", 0.8182], ["S", "6c", 0.0817, 0.5592, 0.2521], ["S", "6c", 0.1191, 0.2628, 0.5859]], "relaxed_in": "r²SCAN", "starting_structure": "a calculated one from the Materials Project"}, "ground_state": {"method": "r²SCAN", "program": "our DFT code", "energy_above_hull_meV_per_atom": 31, "magnetic_order_without_4f_moments": "none"}, "notes_on_the_results": {"notes": ["Aligned by the mean electrostatic potential, HSE06's valence-band top lies 0.52 eV below r²SCAN's, and its conduction-band bottom 0.17 eV above r²SCAN's, whose gap is 1.80 eV with the supercell's settings. These values leave out spin–orbit coupling, which narrows the ground state's gap by 0.02 eV. The 4f electrons of Er are held in the core, so any band edge, level or trapping that they would bring is left out. Unless it is said below, a deep level stays put while those edges move, so its depth changes by that edge's shift.", "At the level (0/−1) the hole is localised on a single Cu (one with 3 S neighbours). Its energy is taken from the orbital that it empties, in the distorted cell with that orbital filled, since r²SCAN would spread it out, and moves with the valence-band top from r²SCAN to HSE06. In our tests holes that spread this far over their neighbours came out 0.2 to 0.3 eV too deep in a cell of the usual size. It isn't known whether the defect can turn positive, since no starting structure put a second hole into the first one's distortion.", "At a charge of −1, it has 4 S at 2.25 Å, where Sn had 4 S at 2.39 Å. At a charge of 0 the defect has the localised hole. 46% of its orbital is on one Cu, with 27% in all on three S nearby. The Cu's 3 bonds to S, of 2.20 Å, shorten by between 0.00 and 0.03 Å.", "These energies put the crystal 31 meV per atom above its competing phases of other formulas, so it is taken as level with them, which narrows the chemical potentials' range or fixes them.", "The following capture's numbers are only for information, and aren't settled, since the carrier is loosely trapped, and in GaN such a one's emission came out 0.8 eV too low. At a charge of 0 the defect can capture an electron from the conduction-band bottom, which frees 2.03 eV. The atoms then move, by 3.5 amu^½ Å in mass-weighted distance, and give 0.37 eV to phonons, so the emission peaks at 1.65 eV. Of that relaxation, 0.15 eV is the correction for the cell's size, mostly for the ions' polarisation beyond it. The motion and its forces are only those within the cell. By the forces that set off that motion, the phonons' mean energy is 23 meV, and so the Huang–Rhys factor is 16. That makes the band 0.22 eV wide at half its height in the cold, and 0.34 eV at 300 K. The two states' parabolas cross 1.8 eV up, which is the classical barrier to capture without light. Any error in HSE06's gap passes into these energies.", "By this method a hole also traps itself in the perfect crystal, by perhaps 0.17 eV, so no more than the rest of its depth binds it to the defect.", "With the Fermi level less than 1.16 eV below the conduction-band bottom its energy is below zero, so it would form until it had pushed the Fermi level back.", "Only the nearest neighbours are listed, so longer bonds may be left out. HSE06 often makes so wide a gap too narrow, by a few tenths of an eV or, in the widest, by over 2 eV, so levels may lie further from one edge or both than is given, and one just inside the true gap may be missed. The edges' error also passes into the formation energies of charged states, and of those with a shallow or localised carrier."]}, "run_times": {"this_property": ["Our DFT code, r²SCAN single point (24 atoms, 36 k-points): 29 s on 4 vCPUs (Intel Xeon).", "Our DFT code, HSE06 single point with band energies (24 atoms, 36 k-points, bands at 2 k-points): 4.6 min on 16 vCPUs (AMD EPYC).", "Our DFT code, r²SCAN single point with band energies (24 atoms, 45 k-points, bands at 4 k-points): 57 s on 4 vCPUs (Intel Xeon).", "Our DFT code, r²SCAN DFPT Γ-point phonons, permittivity and Born charges with their ground state (24 atoms, 45 k-points, 288-point k-mesh for the field's response in a reduced basis): 19 min on 16 vCPUs (AMD EPYC).", "pydefect, finite-size charge corrections, 13 runs: 2 to 3 s each on 4 vCPUs (AMD EPYC), summing to 34 s.", "Its runs, timed or not, include those on the perfect crystal, and any on an element, but not those behind its hull of competing phases."]}}